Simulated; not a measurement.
{"fragment": "Mo((CH3)3CNH2)((CH3)3CN)N", "formula": "MoC8H20N3", "face": "β-Mo₂N(001)", "about": "Part of a network of reactions for the thermal atomic layer deposition of Mo2N on itself. The slab was cut from the crystal at rev-vdW-DF2's lattice (a = 4.244, c = 7.987 Å), and is 10.3 Å thick, with its lowest 67% of atoms held and Mo and N outermost. In rev-vdW-DF2 it had the lowest surface energy of 12 endings with the film's own formula, of 8 low-index faces that aren't polar, each in its smallest cell. In rev-vdW-DF2's tests of this slab with Cl, CO and an adatom, a finer k-mesh than the energies' moved an energy of adsorption by up to 0.03 eV (1.3%), a wider cell (where the site was the same) by 0.01 eV (0.4%), and more held layers by 0.01 eV (0.6%), where the percentages are of those energies' mean size. In rev-vdW-DF2 3.5% of the bulk crystal's phonon modes are imaginary, down to 125i cm⁻¹, so it may distort, though this slab didn't. By that functional's static energies this ending would take up more N wherever the film is stable, so a lone fragment here binds to a face that would probably be partly covered. Vibrations are taken on a rigid slab, so by the reduced mass the stretch of a bond to one of its N, other than H's, can be a quarter or more too low. The film is taken to be this form of the crystal, though it may grow in another, or be amorphous.", "method": "Plane-wave PAW DFT. rev-vdW-DF2 made the structures and vibrations, from starts that learned potentials proposed, and r²SCAN+rVV10, optB88-vdW and RPBE are single points on those structures. optB88-vdW is close kin to rev-vdW-DF2, so their agreement shows little, and RPBE has no dispersion, so it binds large fragments too weakly. A star marks what is adsorbed. Each fragment is alone in its cell on a clean face, where a film that grows is crowded and rough. Energies are electronic, with no zero-point energy unless they say so. The slab is Mo108N54, with its lowest 108 atoms held, in a cell of 1.62 nm² by 30 Å, with a dipole correction. Its k-mesh is 2×2 shifted for structures and 2×2 shifted for energies, which are extrapolated from a Gaussian smearing of 0.2 eV. Each energy had a search for lower electronic states. rev-vdW-DF2's also tested for a magnet, and the other methods have spin only where it found one. Free molecules and solids were relaxed in rev-vdW-DF2 too, in cells and meshes of their own, and each method has one cutoff for them and the slab. Atoms count as bonded within 1.22 times the sum of their covalent radii plus 0.1 Å, and hollows of different stacking aren't told apart. Wavenumbers are with the slab held still, so by the reduced mass the stretch of a bond to one of its atoms is too low, by up to about half where that atom is much the lighter.", "search": "The learned potential PET-MAD relaxed 112 starts, which were made by docking it at random sites. It then tried 96 changes to the lowest. Another learned potential relaxed 144 more starts. DFT relaxed 4 of the proposed structures.", "known_errors": ["Against 9 binding energies of H, O and small molecules on Ru, Rh and Ir, derived from measurements, the mean absolute error was 0.33 eV (29% of the mean size) in rev-vdW-DF2, 0.49 (43%) in r²SCAN+rVV10, 0.33 (29%) in optB88-vdW and 0.29 (25%) in RPBE. In rev-vdW-DF2, all of them were too strong. RPBE's error is mostly that of NH₃ and two alkanes, which it binds too weakly or not at all. In rev-vdW-DF2, 7 differences between them of over 0.2 eV (0.61 on average) were 25% off, and 100% had the right sign. So rev-vdW-DF2 missed our pass mark (0.2 eV and 25%, with differences under 50% off and 85% right in sign). Trends between faces are barely tested. No measured case had a halogen, a precursor or a large ligand, or was on Mo or a compound.", "In all 26 whole reactions that were checked against tabulated enthalpies (of metal halides, carbonyls and RuO₄), all four methods put the way from the gaseous precursor to the film too far uphill, by a mean 1.6 to 1.9 eV a molecule (47% to 57% of the mean size). Their spread doesn't show this error, and how it's shared among the steps is unknown.", "A random 75 early fragments were searched again, about three times as hard and from another seed. In rev-vdW-DF2 that found a state over 0.1 eV lower (3% of a mean formation energy) in 6 of them, by at most 0.8 eV. The larger ones among them had had about 50 to 65 starts on PET-MAD, where later ones have 112."], "first_starts_that_became_something_else_on_PET-MAD": {"Mo((CH3)3CNH2)((CH3)3CN)* + N*": 3}, "formation_energy_eV": {"reaction": "Mo(solid) + 8 CH4(g) + 3 NH3(g) → Mo((CH3)3CNH2)((CH3)3CN)N* + 10.5 H2(g)", "rev-vdW-DF2": 3.27, "r²SCAN+rVV10": 3.86, "optB88-vdW": 2.91, "RPBE": 7.13, "range": "4.22 eV, 98% of their mean size (0.95 eV without RPBE)", "signs": "agree"}, "in_rev-vdW-DF2": {"bonded": "Mo to 3 Mo; N to 1 Mo; N to 2 Mo", "bonds_to_the_slab_Å": {"Mo1–Mo(s)": [2.57, 2.84, 3.08], "N31–Mo(s)": [2.05], "N32–Mo(s)": [2.07, 2.12]}, "own_bonds_Å": {"C2–C6": 1.53, "C6–C7": 1.53, "C6–C11": 1.53, "Mo1–N15": 2.26, "C6–N15": 1.51, "C18–C22": 1.54, "C22–C23": 1.54, "C22–C27": 1.53, "Mo1–N31": 1.91, "C22–N31": 1.47, "Mo1–N32": 1.82}, "bader_charge_e": -0.75, "bader_charges_e": {"Mo1": 1.24, "C2": 0.01, "C6": 0.31, "C7": 0.02, "C11": 0.01, "N15": -1.06, "C18": 0.01, "C22": 0.37, "C23": 0.01, "C27": 0.01, "N31": -1.15, "N32": -1.17}, "work_function_eV": {"clean": 4.16, "with_it": 3.15}, "d_band_centre_of_the_bonded_atoms_when_clean_eV": -0.31, "largest_move_of_a_slab_atom_Å": 0.21, "wavenumbers_cm-1": "36 46 50 58 66 82 100 115 118 143 184 206 217 230 238 246 277 283 286 289 325 330 340 360 364 392 403 421 432 493 500 524 592 620 730 761 775 868 878 893 910 916 921 936 973 984 989 1003 1008 1090 1102 1150 1187 1190 1192 1246 1293 1296 1324 1350 1356 1357 1385 1402 1416 1419 1423 1426 1427 1430 1440 1446 1448 1456 1461 1546 2766 2878 2920 2921 2932 2938 2961 2966 2987 2988 2996 2997 3002 3003 3011 3014 3021 3022 3164 3336", "poses_and_their_eV_above_it_on_the_structures_mesh": [["Mo to 3 Mo; N to 1 Mo; N to 2 Mo", 0.0], ["Mo to 4 Mo; N to 1 Mo; N to 2 Mo", 0.05], ["Mo to 3 Mo; N to 1 Mo; N to 2 Mo", 0.06]], "structure_Å": "Mo1 0.00 0.00 1.87; C2 0.12 -3.25 3.60; H3 -0.13 -3.96 4.41; H4 -0.80 -2.75 3.27; H5 0.50 -3.84 2.75; C6 1.17 -2.25 4.09; C7 0.62 -1.43 5.26; H8 0.42 -2.08 6.12; H9 -0.32 -0.93 4.98; H10 1.34 -0.65 5.57; C11 2.46 -2.98 4.50; H12 3.22 -2.26 4.84; H13 2.86 -3.54 3.65; H14 2.26 -3.68 5.32; N15 1.49 -1.31 2.96; H16 2.29 -0.73 3.22; H17 1.84 -1.87 2.15; C18 0.24 3.83 3.14; H19 1.22 3.37 3.33; H20 0.31 4.41 2.20; H21 0.01 4.53 3.96; C22 -0.85 2.75 3.00; C23 -0.94 1.95 4.31; H24 -1.19 2.59 5.16; H25 -1.71 1.16 4.23; H26 0.04 1.47 4.53; C27 -2.21 3.42 2.75; H28 -2.12 4.11 1.87; H29 -2.99 2.67 2.55; H30 -2.51 4.05 3.60; N31 -0.48 1.85 1.90; N32 -1.48 -0.88 1.27; Mo(s) 1.39 -0.16 -0.28; Mo(s) -0.68 1.89 -0.14; Mo(s) -0.66 -2.18 -0.20; Mo(s) -2.73 -0.29 -0.26"}, "run_times": ["a search for a fragment's poses with the learned potential PET-MAD (194 atoms): 3,561 s on 16 vCPUs (Intel Xeon).", "relaxations with a learned potential, and not DFT (194 atoms): 61 s on one shared H100.", "rev-vdW-DF2 relaxation of a slab, 5 runs (162 to 194 atoms): 446 to 2,337 s each on 16 vCPUs (AMD EPYC, Intel Xeon).", "rev-vdW-DF2 single point on a slab, with a search for lower electronic states, 4 runs (162 to 194 atoms): 199 to 1,881 s each on 16 vCPUs (AMD EPYC, Intel Xeon).", "r²SCAN+rVV10 single point on a slab, with a search for lower electronic states, 2 runs (162 to 194 atoms): 519 to 558 s each on 16 vCPUs (Intel Xeon).", "optB88-vdW single point on a slab, with a search for lower electronic states, 2 runs (162 to 194 atoms): 121 to 131 s each on 16 vCPUs (AMD EPYC).", "RPBE single point on a slab, with a search for lower electronic states, 2 runs (162 to 194 atoms): 101 to 179 s each on 16 vCPUs (Intel Xeon).", "rev-vdW-DF2 force constants of an adsorbate by finite differences in the DFT code, 6 runs (194 atoms): 1,558 to 3,794 s each on 16 vCPUs (AMD EPYC, Intel Xeon)."]}